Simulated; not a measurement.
{"material": "ZrO2 with Si on 3.12% of the cation sites, stress-free", "wanted": "its permittivity, stiffness and piezoelectric constants", "series": ["Fluorite oxides with 1 Si on cation sites, in a cell of 32 formula units, stress-free: the host changes", "ZrO2 with 1 X on cation sites, in a cell of 32 formula units, stress-free: the element X changes", "ZrO2 with n Si on cation sites, in a cell of 32 formula units, stress-free: the number n changes"], "method": "Plane-wave PAW DFT in our DFT code, at 0 K, in a neutral periodic cell of 32 formula units, Zr31SiO64, with a smooth cutoff centred at 570 eV (510 in HSE06). Structures were searched with the learned potential PET-MAD, and relaxed on the forces of r²SCAN+rVV10. The cations are in one fixed quasi-random arrangement. The search for the tetragonal phase leans against forms in which Hf and Zr lose their eighth bond, so such a form can lie lower. The cell's edges are relaxed and its angles held, but for the monoclinic one. Values in r²SCAN, PBEsol, LDA and HSE06 are each relaxed again in that functional, on its own lattice. Gaps are between the last filled and the first empty level on four k-points that include Γ, after a search for lower electronic states. Optical permittivities and Born charges are by perturbation theory, on k-points that our DFT code refines. The ions' harmonic response, the stiffness and the Berry phases are by finite differences on the k-point (¼, ¼, ¼), and in HSE06 on those four points.", "definitions": "Permittivities are relative and at fixed strain, stiffnesses are at fixed field, and piezoelectric constants are the proper ones. All are those of one domain, with no part from moving walls, hopping defects or a change of phase. Axes 1, 2 and 3 are x, y and z, which lie along or near each cell's a, b and c. In the polar phase a is the long axis, and c points along the polarisation as counted from the fluorite structure. The tetragonal phase has a cell like the fluorite's, and its fourfold axis is that of its largest shift, which is usually a. d33f is along c, with the plane across it clamped. A mean is a third of the trace. The effective polar frequency is that at which one vibration with all the Born charges' strength would give the ions' part of the permittivity. The shifts are means along axis 3, for a field or a strain along it, and linearity is tested only there. Coordinations are Hoppe's effective ones.", "known_errors": ["Mean errors of r²SCAN+rVV10 against measurements at room temperature, with marks that were set beforehand: monoclinic and polar fluorites' static permittivity, 17% on 4 values (mark 25%); bulk yttria-stabilised zirconia's static permittivity, 21% on 4 values (mark 20%) and 44% on 1 change with doping, which misses; doped tetragonal and cubic films' static permittivity, 41% on 6 values (mark 25%), which misses; yttria-stabilised zirconia's optical permittivity, 9% on 1 value (mark 10%).", "For HfO2 and its alloys alone, the sizes were off by these amounts: static permittivity −31 to +145% (8 values).", "For ZrO2 and its alloys alone, the sizes were off by these amounts: static permittivity −11 to +27% (6 values); optical permittivity +9% (1 value).", "Laboratories differ by up to about half on these permittivities. Stiffnesses, piezoelectric constants, strained films and uncompensated vacancies weren't checked against measurements.", "Against denser k-meshes, in one or two doped cells, the semilocal permittivities, stiffnesses and e33 moved by 0.2% at most, and the shears' e by under 2%, but the one k-point splits tetragonal HfO2's two equal principal values by up to 6%.", "In 16 polar cells VASP, along our DFT code's patterns of shifts, differed on average by 2.9% in the ions' part of ε33, 3.7% in e33 and 0.6% in C33.", "In 3 doped hafnias, the standard deviation between two or three quasi-random arrangements was 0 to 2% in the monoclinic phase's mean static permittivity, 1 to 5% in the polar one's, 18 to 39% in the tetragonal one's and 7 to 43% in e33.", "In 5 doped zirconias, the standard deviation between two or three quasi-random arrangements was 0 to 1% in the monoclinic phase's mean static permittivity, 1 to 10% in the polar one's, 2 to 7% in the tetragonal one's and 3 to 32% in e33."], "phases": {"polar orthorhombic (Pca2₁)": {"mean_static_permittivity": {"r²SCAN+rVV10": 26.1, "r²SCAN": 26.8, "PBEsol": 28.0, "LDA": 25.6, "HSE06": 25.6}, "static_permittivity_11_22_33": {"r²SCAN+rVV10": [21.3, 28.5, 28.6], "r²SCAN": [21.4, 29.1, 29.7], "PBEsol": [23.1, 31.6, 29.2], "LDA": [21.4, 28.1, 27.4], "HSE06": [20.7, 27.8, 28.4]}, "mean_optical_permittivity": {"r²SCAN+rVV10": 5.01, "r²SCAN": 4.98, "PBEsol": 5.47, "LDA": 5.45, "HSE06": 4.64}, "e33_C_per_m2": {"r²SCAN+rVV10": -1.83, "r²SCAN": -1.68, "PBEsol": -1.66, "LDA": -1.86, "HSE06": -1.6}, "e31_C_per_m2": {"r²SCAN+rVV10": -1.98, "r²SCAN": -2.21, "PBEsol": -1.85, "LDA": -1.49, "HSE06": -2.29}, "e32_C_per_m2": {"r²SCAN+rVV10": -2.02, "r²SCAN": -1.96, "PBEsol": -1.84, "LDA": -1.84, "HSE06": -1.84}, "e15_C_per_m2": {"r²SCAN+rVV10": -0.39, "r²SCAN": -0.45, "PBEsol": -0.37, "LDA": -0.26, "HSE06": -0.48}, "e24_C_per_m2": {"r²SCAN+rVV10": 0.97, "r²SCAN": 0.85, "PBEsol": 1.2, "LDA": 0.99, "HSE06": 0.74}, "d33_pm_per_V": {"r²SCAN+rVV10": -2.9, "r²SCAN": -2.3, "PBEsol": -2.6, "LDA": -3.4, "HSE06": -2.1}, "d31_pm_per_V": {"r²SCAN+rVV10": -4.0, "r²SCAN": -5.5, "PBEsol": -3.9, "LDA": -1.8, "HSE06": -6.2}, "d32_pm_per_V": {"r²SCAN+rVV10": -3.4, "r²SCAN": -2.8, "PBEsol": -3.2, "LDA": -3.0, "HSE06": -2.3}, "d15_pm_per_V": {"r²SCAN+rVV10": -5.5, "r²SCAN": -7.1, "PBEsol": -5.3, "LDA": -3.2, "HSE06": -7.9}, "d24_pm_per_V": {"r²SCAN+rVV10": 12.9, "r²SCAN": 11.0, "PBEsol": 18.4, "LDA": 12.6, "HSE06": 9.1}, "d33f_pm_per_V": {"r²SCAN+rVV10": -4.96, "r²SCAN": -4.51, "PBEsol": -4.58, "LDA": -4.96, "HSE06": -4.16}, "C11_C22_C33_GPa": {"r²SCAN+rVV10": [332, 365, 372], "r²SCAN": [309, 372, 376], "PBEsol": [323, 351, 360], "LDA": [367, 380, 375], "HSE06": [303, 386, 389]}, "C23_C13_C12_GPa": {"r²SCAN+rVV10": [122, 100, 123], "r²SCAN": [126, 93, 118], "PBEsol": [121, 101, 121], "LDA": [134, 122, 147], "HSE06": [130, 88, 116]}, "C44_C55_C66_GPa": {"r²SCAN+rVV10": [78, 72, 110], "r²SCAN": [78, 64, 105], "PBEsol": [71, 70, 100], "LDA": [80, 80, 116], "HSE06": [82, 61, 105]}, "Hill_bulk_and_shear_moduli_GPa": {"r²SCAN+rVV10": [194, 98], "r²SCAN": [191, 94], "PBEsol": [189, 91], "LDA": [213, 101], "HSE06": [191, 95]}, "gap_eV": {"r²SCAN+rVV10": 4.39, "r²SCAN": 4.41, "PBEsol": 3.84, "LDA": 3.84, "HSE06": 5.57}, "lattice_constants_A": {"r²SCAN+rVV10": [5.284, 5.049, 5.07], "r²SCAN": [5.303, 5.061, 5.084], "PBEsol": [5.267, 5.036, 5.057], "LDA": [5.22, 5.001, 5.019], "HSE06": [5.287, 5.044, 5.07]}, "what_explains_them_in_r²SCAN+rVV10": {"volume_per_cation_site_A3": 33.81, "density_g_per_cm3": 5.954, "by_element": {"Si": {"coordination": 4.9, "bond_A": 1.79, "bader_charge_e": 3.28, "mean_born_charge_e": 4.39, "shift_against_O_pm_per_MV_per_cm": 0.24, "shift_against_O_pm_per_percent_of_strain": 0.98}, "Zr": {"coordination": 6.6, "bond_A": 2.139, "bader_charge_e": 2.69, "mean_born_charge_e": 5.37, "shift_against_O_pm_per_MV_per_cm": 1.0, "shift_against_O_pm_per_percent_of_strain": -1.35}, "O": {"coordination": 3.2, "bond_A": 2.117, "bader_charge_e": -1.35, "mean_born_charge_e": -2.67}}, "largest_shear_stress_that_the_held_shape_leaves_GPa": 1.0, "anions'_mean_polar_shift_A": 0.256, "effective_polar_frequency_per_cm": 299, "ions'_part_of_the_permittivity_33": {"linear": 23.6, "between fields of ±1 MV/cm": 23.7}, "with_the_ions_clamped": {"e33_C_per_m2": 0.63, "C33_GPa": 432}, "ions'_part_of_e33_C_per_m2": {"linear": -2.46, "between strains of ±0.5%": -2.46}}}, "tetragonal (P4₂/nmc)": {"mean_static_permittivity": {"r²SCAN+rVV10": 41.7, "r²SCAN": 48.1, "PBEsol": 43.6, "LDA": 34.0, "HSE06": 45.3}, "static_permittivity's_principal_values": {"r²SCAN+rVV10": [19.9, 52.4, 52.9], "r²SCAN": [19.4, 62.0, 62.9], "PBEsol": [21.7, 54.1, 54.9], "LDA": [24.9, 38.4, 38.7], "HSE06": [19.9, 58.0, 58.0]}, "mean_optical_permittivity": {"r²SCAN+rVV10": 5.06, "r²SCAN": 5.03, "PBEsol": 5.53, "LDA": 5.55, "HSE06": 4.7}, "Hill_bulk_and_shear_moduli_GPa": {"r²SCAN+rVV10": [193, 67]}, "gap_eV": {"r²SCAN+rVV10": 4.57, "r²SCAN": 4.58, "PBEsol": 3.99, "LDA": 4.03, "HSE06": 5.74}, "lattice_constants_A": {"r²SCAN+rVV10": [5.19, 5.074, 5.074], "r²SCAN": [5.219, 5.084, 5.084], "PBEsol": [5.165, 5.063, 5.063], "LDA": [5.078, 5.031, 5.031], "HSE06": [5.194, 5.067, 5.067]}, "share_of_Hf_and_Zr_with_eight_bonds_of_those_that_vacancies_allow": {"r²SCAN+rVV10": 1.0, "r²SCAN": 1.0, "PBEsol": 1.0, "LDA": 1.0, "HSE06": 1.0}, "what_explains_them_in_r²SCAN+rVV10": {"volume_per_cation_site_A3": 33.41, "density_g_per_cm3": 6.026, "by_element": {"Si": {"coordination": 4.0, "bond_A": 1.677, "bader_charge_e": 3.3, "mean_born_charge_e": 3.79, "shift_against_O_pm_per_MV_per_cm": 0.13}, "Zr": {"coordination": 6.6, "bond_A": 2.15, "bader_charge_e": 2.7, "mean_born_charge_e": 5.44, "shift_against_O_pm_per_MV_per_cm": 1.92}, "O": {"coordination": 3.2, "bond_A": 2.12, "bader_charge_e": -1.36, "mean_born_charge_e": -2.69}}, "anions'_mean_tetragonal_shift_along_a_b_c_A": [0.27, 0.06, 0.06], "effective_polar_frequency_per_cm": 228, "ions'_part_of_the_permittivity_33": {"linear": 47.4, "between fields of ±1 MV/cm": 47.5}}}, "monoclinic (P2₁/c)": {"mean_static_permittivity": {"r²SCAN+rVV10": 19.2, "r²SCAN": 19.5, "PBEsol": 20.1, "LDA": 19.9, "HSE06": 18.8}, "static_permittivity's_principal_values": {"r²SCAN+rVV10": [16.1, 19.8, 21.7], "r²SCAN": [16.4, 20.0, 22.1], "PBEsol": [16.9, 20.6, 22.8], "LDA": [16.6, 20.2, 22.8], "HSE06": [16.0, 19.2, 21.1]}, "mean_optical_permittivity": {"r²SCAN+rVV10": 4.82, "r²SCAN": 4.8, "PBEsol": 5.25, "LDA": 5.25, "HSE06": 4.47}, "Hill_bulk_and_shear_moduli_GPa": {"r²SCAN+rVV10": [198, 83]}, "gap_eV": {"r²SCAN+rVV10": 4.16, "r²SCAN": 4.23, "PBEsol": 3.6, "LDA": 3.52, "HSE06": 5.38}, "lattice_constants_A": {"r²SCAN+rVV10": [5.338, 5.129, 5.184], "r²SCAN": [5.361, 5.147, 5.185], "PBEsol": [5.318, 5.119, 5.179], "LDA": [5.258, 5.074, 5.148], "HSE06": [5.344, 5.139, 5.166]}, "what_explains_them_in_r²SCAN+rVV10": {"angles_deg": [90.0, 90.0, 99.2], "volume_per_cation_site_A3": 35.02, "density_g_per_cm3": 5.749, "by_element": {"Si": {"coordination": 4.9, "bond_A": 1.782, "bader_charge_e": 3.28, "mean_born_charge_e": 4.33, "shift_against_O_pm_per_MV_per_cm": 0.43}, "Zr": {"coordination": 6.6, "bond_A": 2.135, "bader_charge_e": 2.68, "mean_born_charge_e": 5.28, "shift_against_O_pm_per_MV_per_cm": 0.56}, "O": {"coordination": 3.3, "bond_A": 2.116, "bader_charge_e": -1.35, "mean_born_charge_e": -2.62}}, "largest_shear_stress_that_the_held_shape_leaves_GPa": 0.9, "effective_polar_frequency_per_cm": 355, "ions'_part_of_the_permittivity_33": {"linear": 14.9, "between fields of ±1 MV/cm": 14.9}}}}, "changes": {"from": "ZrO2, stress-free", "the polar phase's mean static permittivity": {"r²SCAN+rVV10": 1.1, "r²SCAN": 1.0, "PBEsol": 1.6, "LDA": 1.1, "HSE06": 0.8, "methods_agree_on_the_sign": "yes"}, "the polar phase's e33, in C/m²": {"r²SCAN+rVV10": -0.17, "r²SCAN": -0.2, "PBEsol": -0.1, "LDA": -0.08, "HSE06": -0.19, "methods_agree_on_the_sign": "yes"}, "the polar phase's d33 with its plane clamped, in pm/V": {"r²SCAN+rVV10": -0.53, "r²SCAN": -0.61, "PBEsol": -0.29, "LDA": -0.2, "HSE06": -0.6, "methods_agree_on_the_sign": "yes"}, "the tetragonal phase's mean static permittivity": {"r²SCAN+rVV10": -7.0, "r²SCAN": -8.7, "PBEsol": -7.9, "LDA": -6.2, "HSE06": -7.0, "methods_agree_on_the_sign": "yes"}, "the monoclinic phase's mean static permittivity": {"r²SCAN+rVV10": -0.6, "r²SCAN": -0.6, "PBEsol": -0.5, "LDA": 0.4, "HSE06": -0.4, "methods_agree_on_the_sign": "no"}}, "r²SCAN+rVV10_structure_of_the_polar_phase": {"cell_A": [[10.568, 0.0, 0.0], [0.0, 10.098, 0.0], [0.0, 0.0, 10.14]], "fractional_positions": {"Si": "0.9725 0.0109 0.9915", "Zr": "0.9844 0.9903 0.5028; 0.0103 0.7666 0.7633; 0.0206 0.7621 0.2460; 0.9850 0.4905 0.0006; 0.9880 0.4965 0.4984; 0.0125 0.2562 0.7501; 0.0152 0.2527 0.2492; 0.7611 0.9907 0.7512; 0.7737 0.9936 0.2413; 0.7340 0.7510 0.9917; 0.7354 0.7588 0.4979; 0.7657 0.4908 0.7470; 0.7683 0.4909 0.2526; 0.7349 0.2591 0.9989; 0.7372 0.2576 0.4994; 0.4887 0.9919 0.9992; 0.4866 0.9891 0.5000; 0.5099 0.7559 0.7480; 0.5190 0.7556 0.2506; 0.4834 0.4885 0.0026; 0.4840 0.4915 0.4996; 0.5142 0.2592 0.7486; 0.5178 0.2577 0.2516; 0.2643 0.9959 0.7520; 0.2710 0.9902 0.2537; 0.2379 0.7568 0.0034; 0.2310 0.7582 0.5064; 0.2613 0.4937 0.7520; 0.2632 0.4895 0.2513; 0.2346 0.2501 0.9985; 0.2342 0.2576 0.5008", "O": "0.8547 0.8567 0.8715; 0.8833 0.8556 0.6230; 0.8654 0.8541 0.3653; 0.9237 0.8897 0.1110; 0.9267 0.5955 0.8277; 0.8162 0.5903 0.5695; 0.9341 0.5916 0.3216; 0.8216 0.5970 0.0784; 0.8634 0.3560 0.8722; 0.8870 0.3584 0.6232; 0.8670 0.3550 0.3735; 0.8861 0.3545 0.1228; 0.9358 0.0870 0.8389; 0.8208 0.0949 0.5811; 0.9329 0.0926 0.3287; 0.8267 0.0903 0.0584; 0.6084 0.8899 0.8714; 0.6343 0.8930 0.6235; 0.6173 0.8939 0.3722; 0.6512 0.8858 0.1211; 0.6770 0.6550 0.8183; 0.5660 0.6598 0.5694; 0.6827 0.6553 0.3235; 0.5679 0.6550 0.0701; 0.6132 0.3923 0.8743; 0.6352 0.3926 0.6237; 0.6160 0.3916 0.3755; 0.6368 0.3932 0.1247; 0.6811 0.1578 0.8224; 0.5687 0.1581 0.5703; 0.6891 0.1581 0.3185; 0.5739 0.1543 0.0757; 0.3580 0.8604 0.8750; 0.3827 0.8577 0.6261; 0.3668 0.8524 0.3767; 0.4015 0.8586 0.1236; 0.4272 0.5926 0.8257; 0.3183 0.5924 0.5758; 0.4327 0.5881 0.3202; 0.3173 0.5886 0.0756; 0.3612 0.3566 0.8759; 0.3839 0.3576 0.6258; 0.3644 0.3558 0.3759; 0.3867 0.3522 0.1255; 0.4320 0.0940 0.8234; 0.3179 0.0904 0.5723; 0.4373 0.0909 0.3239; 0.3201 0.0889 0.0725; 0.0908 0.9062 0.9070; 0.1314 0.8943 0.6390; 0.1157 0.8931 0.3846; 0.1648 0.8656 0.1480; 0.1774 0.6655 0.8242; 0.0658 0.6597 0.5809; 0.1801 0.6513 0.3338; 0.0714 0.6494 0.0768; 0.1112 0.3938 0.8730; 0.1351 0.3925 0.6243; 0.1138 0.3889 0.3734; 0.1356 0.3793 0.1228; 0.1828 0.1631 0.8176; 0.0678 0.1562 0.5744; 0.1832 0.1568 0.3209; 0.0632 0.1297 0.0657"}}, "run_times": ["one phase's search with PET-MAD, and its r²SCAN+rVV10 relaxations in our DFT code, 3 runs (96 atoms): 187 to 221 s each on 4 vCPUs (AMD EPYC).", "one phase's search with PET-MAD, and its r²SCAN+rVV10 relaxations in our DFT code, 3 runs (96 atoms): 170 to 353 s each on 8 vCPUs (AMD EPYC).", "r²SCAN+rVV10 relaxations and responses to fields and strains, for 3 phases, in our DFT code (96 atoms): 4,635 s on 8 vCPUs (AMD EPYC).", "the phases relaxed again in r²SCAN, in our DFT code, with steps from PET-MAD (96 atoms): 201 s on 4 vCPUs (AMD EPYC).", "r²SCAN relaxations and responses to fields and strains, for 3 phases, in our DFT code (96 atoms): 1,889 s on 8 vCPUs (AMD EPYC).", "the phases relaxed again in PBEsol, in our DFT code, with steps from PET-MAD (96 atoms): 146 s on 4 vCPUs (AMD EPYC).", "PBEsol relaxations and responses to fields and strains, for 3 phases, in our DFT code (96 atoms): 1,566 s on 8 vCPUs (AMD EPYC).", "the phases relaxed again in LDA, in our DFT code, with steps from PET-MAD (96 atoms): 244 s on 4 vCPUs (AMD EPYC).", "LDA relaxations and responses to fields and strains, for 3 phases, in our DFT code (96 atoms): 1,412 s on 8 vCPUs (AMD EPYC).", "HSE06 relaxations and responses to fields and strains, for 3 phases, in our DFT code (96 atoms): 318 s on one H200."]}